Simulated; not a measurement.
{"formula": "Hf3AuC2", "space_group": "P6_3/mmc", "property": "electric field gradients and quadrupole couplings", "method": {"name": "r²SCAN", "program": "dft", "known_error": "These runs use's own PAW data, which differ from the ground state's."}, "notes": ["The gradients are for atoms at rest. Vzz is the tensor's principal value of largest size. A coupling is the size of eQVzz/h, for the isotope's tabulated quadrupole moment Q (Stone, IAEA, INDC(NDS)-0833, 2021). A site's number counts its element's sites in the structure's order.", "Spin–orbit coupling is left out, which can move the gradients at and beside Hf and Au. In our tests it moved some heavy elements' by next to nothing, and Bi's in Bi₂Se₃ by over half."], "caution": "Some of these results are doubtful; see the notes after them.", "structure": {"cell": {"a": 3.291, "c": 19.315}, "sites": [["Hf", "2a", 0, 0, 0], ["Hf", "4f", "1/3", "2/3", 0.1342], ["Au", "2b", 0, 0, 0.25], ["C", "4f", "1/3", "2/3", 0.5715]], "relaxed_in": "r²SCAN", "starting_structure": "a calculated one, made by putting other elements into a structure from the Materials Project or the Crystallography Open Database and relaxing it with the learned potential PET-OMat"}, "values": {"sites": {"Hf1": {"Vzz_1e21_V_per_m2": -1.65, "asymmetry": 0.0, "isotope": "177Hf", "quadrupole_coupling_size_MHz": 134, "highest_NQR_line_MHz": 28.7}, "Hf2": {"Vzz_1e21_V_per_m2": 6.41, "asymmetry": 0.0, "isotope": "177Hf", "quadrupole_coupling_size_MHz": 522, "highest_NQR_line_MHz": 112}, "Au": {"Vzz_1e21_V_per_m2": -44.6, "asymmetry": 0.0, "Vzz_axis": "along c", "isotope": "197Au", "quadrupole_coupling_size_MHz": 590, "highest_NQR_line_MHz": 295}, "C": {"Vzz_1e21_V_per_m2": 0.26, "asymmetry": 0.0}}}, "ground_state": {"method": "r²SCAN", "program": "dft", "energy_above_hull_meV_per_atom": 16, "magnetic_order": "none"}, "notes_on_the_results": {"notes": ["By Löwdin's projections in the DFT code, Au's d orbitals hold 9.56 electrons, and dxy + dx²−y² − (dxz + dyz)/2 − dz² is +0.09, with z along the axis of Vzz. These counts move charge from anions to cations, so they compare only between sites with like neighbours, and to about 0.03 electron. A positive imbalance makes Vzz more positive, but uneven p orbitals, which aren't counted, often outweigh it.", "The gradient at Au is less sure than the known error says. Those of linear gold(I) were 11 to 38% too small, and those of square-planar gold(III) up to 1.9 mm/s off, most of all where the measured one is near zero.", "At Hf1, Hf2 and C, a coarser mesh of k-points may change the gradient by up to a quarter, or by 0.04 × 10²¹ V/m² where it is small."]}, "run_times": {"this_property": ["r²SCAN single point with electric field gradients (12 atoms, 1,444 k-points): 96 s on 4 vCPUs (Intel Xeon).", "r²SCAN single point with electric field gradients on a coarser k-mesh as a check (12 atoms, 675 k-points): 35 s on 4 vCPUs (Intel Xeon).", "r²SCAN single point (12 atoms, 675 k-points): 42 s on 4 vCPUs (AMD EPYC).", "Together these used 12 vCPU-minutes."]}}